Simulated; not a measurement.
{"formula": "Hf2Fe2Si2C", "space_group": "C2/m", "property": "electric field gradients and quadrupole couplings", "method": {"name": "r²SCAN", "program": "dft", "known_error": "In our tests on 74 crystals, none a known magnet or with a U, 83 quadrupole couplings lay typically 10% from the measured ones, but small ones can be far off, and in four salts with nearly degenerate d orbitals Fe's Mössbauer splittings were mostly 1.6 to 3 times too large."}, "notes": ["The gradients are for atoms at rest. Vzz is the tensor's principal value of largest size. A coupling is the size of eQVzz/h, for the isotope's tabulated quadrupole moment Q (Stone, IAEA, INDC(NDS)-0833, 2021).", "Spin–orbit coupling is left out, which can move the gradients at and beside Hf. In our tests it moved some heavy elements' by next to nothing, and Bi's in Bi₂Se₃ by over half.", "The gradients are those of the magnetic state, whose order, uneven filling of the orbitals or slight distortion can give a site a gradient or an asymmetry that the structure's symmetry forbids. Where it makes a site's atoms differ, the largest is given. An NQR line leaves out the hyperfine field of that order, which would split it.", "The remaining notes are on the crystal's structure and ground state.", "r²SCAN puts the magnetic metals Cr, Fe and Co too low in energy beside many of their compounds, so one that has been made can seem unstable, most of all where that element is among its competing phases."], "caution": "Some of these results are doubtful; see the notes after them.", "structure": {"cell": {"a": 10.012, "b": 3.678, "c": 6.372, "beta": 127.84}, "sites": [["Hf", "4i", 0.4378, 0, 0.7055], ["Fe", "4i", 0.2062, 0, 0.0974], ["Si", "4i", 0.1515, 0, 0.6897], ["C", "2a", 0, 0, 0]], "relaxed_in": "r²SCAN", "starting_structure": "a calculated one from the Alexandria database"}, "values": {"sites": {"Hf": {"Vzz_1e21_V_per_m2": -1.94, "asymmetry": 0.43, "Vzz_axis": "at 62° to its shortest bond (to C)", "isotope": "177Hf", "quadrupole_coupling_size_MHz": 158, "highest_NQR_line_MHz": 33.1}, "Fe": {"Vzz_1e21_V_per_m2": -1.97, "asymmetry": 0.93}, "Si": {"Vzz_1e21_V_per_m2": 3.25, "asymmetry": 0.52}, "C": {"Vzz_1e21_V_per_m2": -2.93, "asymmetry": 0.31}}}, "ground_state": {"method": "r²SCAN", "program": "dft", "energy_above_hull_meV_per_atom": 127, "magnetic_order": "antiferromagnetic"}, "notes_on_the_results": {"notes": ["At Fe, Si and C, a coarser mesh of k-points may change the gradient by up to a quarter, or by 0.04 × 10²¹ V/m² where it is small.", "Where the asymmetry is near 1, Vzz's sign and axis say little.", "The remaining notes are on the crystal's structure and ground state.", "DFT often gives a metal weak moments that the real one lacks, so this one's may not be real."]}, "run_times": {"this_property": ["r²SCAN single point with electric field gradients, 2 runs (14 atoms, spin-polarised): 2.6 min (480 k-points) and 2.6 min (1,152 k-points) on 16 vCPUs."]}}